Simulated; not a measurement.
{"compound": "W2Cl10", "formula": "Cl10W2", "g_per_mol": 722.2, "ligands_with_charges_guessed_from_their_bond_lengths": {"Cl": "[Cl-], bound 8 by 1 Cl, 2 by 1 Cl to 2 metal atoms in the start"}, "crystal": "This packing is hypothetical. The start is the measured structure of Mo2Cl10 (at 293 K, Beck and Wolf, 1997, doi:10.1107/S0108768197008331; COD 2101942), with its Mo replaced by W. A real crystal of the compound, if there is one, may pack or join in another way, which would probably make it less volatile. As it's used here, it's in P-1 and is made of molecules, with 1 Cl10W2 in a primitive cell.", "method": "Plane-wave PAW DFT in VASP 6.6.1, at 520 eV, without spin–orbit coupling. rev-vdW-DF2 relaxed the crystal, with its cell and in its starting symmetry unless a mode at Γ proved clearly unstable, and the free molecule. r²SCAN-D4, r²SCAN+rVV10 and, in all but the dearest crystals, PBE0-D4 are single points on those structures. The compound is taken to stay this crystal and to evaporate whole: melting, other crystal forms, the loss of a ligand and decomposition weren't calculated, so a value doesn't show that it can be sublimed. Each molecule is in a cube that keeps it over 9 Å from its images, with a dipole correction. The crystal's k-mesh is 3×3×2 for its energies, in a primitive cell of 6.1×6.6×9.0 Å. PBE0's exact exchange is cut off at 7 Å in both phases. No other size of molecule was tried in the vapour. Every method shares rev-vdW-DF2's harmonic vibrations. The crystal has no thermal expansion or disorder, which overstates the entropy of sublimation and the pressure. The gas is ideal, with one conformer and any mirror image. Above its melting point the real pressure is the liquid's, which is lower. The vibrations come from finite differences, of 0.015 Å in the gas and 0.015 Å in the crystal, in a cell of 132 atoms at one k-point, with Phonopy and no dipole–dipole correction. Imaginary modes count as real, and none as under 8 cm⁻¹.", "known_errors": ["In a check against measurements, rev-vdW-DF2 met our marks for enthalpies and temperatures, but missed our mark for changes between like compounds. They're mostly halides, carbonyls, cyclopentadienyls and β-diketonates, with no amide or alkoxide. Some vibrations, single points and gases' shapes were redone after its first scores.", "On 69 measured crystals the enthalpy's mean error was 13% in rev-vdW-DF2, 13% in r²SCAN-D4, 19% in r²SCAN+rVV10 and 11% in PBE0-D4, with biases of +8%, +3%, +17% and +3%. Part of that is the measurements', as two of one compound differ by 13% on average, in the 39 that have several. In rev-vdW-DF2 the change between 92 like pairs was off by 14 kJ/mol (81% of its mean size), with the right sign in 40 of the 53 changes of 10 kJ/mol or more.", "On 29, the kelvins at which a measured pressure is reached were off by 8%, 12%, 8% and 12%, in that order of methods, and the pressures by a mean 1.0, 1.6, 1.0 and 1.7 powers of ten. For the 16 metal-organics, hypothetical packings included, log10 of the calculated pressure over the measured one averaged +1.2, +1.9, +0.1 and +2.4, and 9 M(acac)3's entropies of sublimation were 12 to 20% too high, which r²SCAN+rVV10's high enthalpies offset.", "Hypothetical packings were off by 24% in 25 enthalpies and 15% in 6 temperatures, in rev-vdW-DF2. The worst temperature, ZrBr4's, was off by -44%.", "A second DFT program, our DFT code, repeated 44 early crystals' static energies on the same structures. It differed by a mean 1.5% in r²SCAN+rVV10, but was always lower in rev-vdW-DF2: by 4 to 7% for compounds with carbon, and by up to 18% for halides.", "In small crystals, 680 eV (six tested) or finer grids (five) moved the static energies by 0.6% at most. Another 3 Å on the least vacuum and the mesh's least repeat (eleven) moved them by up to 0.3%, or 2% in SbI3. A larger cell for the vibrations moved six crystals' entropies by up to 1.6%, and their lowest optical modes by up to 7%, but in 39 whose first cell had forces of over 0.04 eV/Å it moved the entropy by up to 6%, and in 17 of those a low mode by 10 to 58%. ", "For a random 30 early molecules of over 35 atoms, a longer search of the gas's shapes, from another seed, gained at most 0.6 kJ/mol (0.3% of the static energy). "], "spin": {"net_unpaired_electrons": "2", "about": "The lowest that a first search found in r²SCAN, for the molecule relaxed in each of its lower spins. It's held in both phases, with the crystal's molecules parallel. The others may differ in a metal's own spin, and so needn't be a ladder of couplings. A second search, on the shape of that lowest state, started with some metals' moments reversed or lowered, and the others are the lowest from both. The monomer's spin was chosen separately.", "others_in_kJ_per_mol_above_it": {"0 (opposed spins)": 1, "0": 22}}, "sublimation": [{"change": "W2Cl10, crystal → W2Cl10, gas", "static_energy_kJ_per_mol": {"rev-vdW-DF2": 135.6, "r²SCAN-D4": 111.0, "r²SCAN+rVV10": 128.9, "PBE0-D4": 130.5, "range": "24.6 kJ/mol, 19% of their mean size"}, "enthalpy_at_298_K_kJ_per_mol": {"rev-vdW-DF2": 130.7, "r²SCAN-D4": 106.1, "r²SCAN+rVV10": 124.0, "PBE0-D4": 125.6, "range": "24.6 kJ/mol, 20% of their mean size"}, "entropy_at_298_K_and_1_bar_J_per_mol_K": 209, "zero_point_change_kJ_per_mol": -2.1}, {"change": "1/2 W2Cl10, crystal → WCl5 (the monomer), gas", "static_energy_kJ_per_mol": {"rev-vdW-DF2": 107.8, "r²SCAN-D4": 92.7, "r²SCAN+rVV10": 105.9, "PBE0-D4": 103.7, "range": "15.1 kJ/mol, 15% of their mean size"}, "enthalpy_at_298_K_kJ_per_mol": {"rev-vdW-DF2": 102.8, "r²SCAN-D4": 87.8, "r²SCAN+rVV10": 100.9, "PBE0-D4": 98.8, "range": "15.0 kJ/mol, 15% of their mean size"}, "entropy_at_298_K_and_1_bar_J_per_mol_K": 201, "zero_point_change_kJ_per_mol": -3.0}], "vapour_pressure_over_the_crystal": {"°C": [25, 75, 125, 175], "log10_Pa": {"rev-vdW-DF2": [-2.5, 0.1, 2.0, 3.5], "r²SCAN-D4": [0.1, 2.3, 4.0, 5.2], "r²SCAN+rVV10": [-2.2, 0.4, 2.2, 3.7], "PBE0-D4": [-1.8, 0.7, 2.5, 3.9], "range": [2.6, 2.2, 2.0, 1.7]}, "K_at_which_it_is_133_Pa_(1_Torr)": {"rev-vdW-DF2": 402, "r²SCAN-D4": 343, "r²SCAN+rVV10": 395, "PBE0-D4": 386, "range": "59 K, 15% of their mean size"}, "share_of_the_molecules_there": {"W2Cl10": {"rev-vdW-DF2": 0.00064, "r²SCAN-D4": 0.0042, "r²SCAN+rVV10": 0.0024, "PBE0-D4": 0.00063}, "WCl5 (the monomer)": {"rev-vdW-DF2": 1.0, "r²SCAN-D4": 1.0, "r²SCAN+rVV10": 1.0, "PBE0-D4": 1.0}}}, "parts_of_the_first_static_energy_kJ_per_mol": {"parting_the_rigid_molecules_in_rev-vdW-DF2": 136.9, "their_relaxing_in_the_gas_in_rev-vdW-DF2": -1.3, "the_D4_term_of_r²SCAN-D4": 76.7, "the_D4_term_of_PBE0-D4": 157.9}, "in_rev-vdW-DF2": {"mean_bonds_Å": {"relaxed_crystal": {"W–Cl": 2.355}, "gas": {"W–Cl": 2.357}}, "crystal": {"density_g_per_cm3": 3.967, "short_contacts_between_molecules_Å": {"Cl···Cl": 3.46, "W···Cl": 4.27}, "lowest_optical_modes_at_Γ_cm-1": "41 51 68 72 74 81 86 90 111 112 115 117", "space_group": "P-1", "hall_symbol": "-P 1", "cell_Å_and_degrees": [6.076, 6.617, 9.002, 108.507, 90.413, 116.532], "fractional_sites": "W 0.8960 0.2855 0.2834; Cl 0.6950 0.4962 0.2569; Cl 0.5568 0.9205 0.1595; Cl 0.1227 0.1232 0.3543; Cl 0.0687 0.3099 0.0632; Cl 0.7500 0.3102 0.5455"}, "gas": {"W2Cl10": {"search": "The learned potential OrbMol-v2 relaxed 8 shaken starts, with any groups turned, and no other isomer tried. DFT relaxed the shape that it has in the crystal's start, and the potential's lowest. They ended within 0.3 kJ/mol.", "ligand_atoms_at_bonding_distance": "W has 6 Cl (×2)", "dipole_D": 0.0, "symmetry_within_0.3_Å": {"symmetry_number": 4}, "lowest_modes_cm-1": "45 59 64 65 85 93 106 108 108 126 134 142", "structure_Å": "W 0.986 1.526 0.580; W -0.986 -1.526 -0.580; Cl -0.863 2.676 -0.076; Cl 2.428 2.918 -0.493; Cl 2.592 -0.001 1.093; Cl 1.130 2.587 2.586; Cl 0.863 -2.676 0.076; Cl -2.592 0.001 -1.093; Cl -1.130 -2.587 -2.586; Cl -2.428 -2.918 0.493; Cl 0.639 0.163 -1.515; Cl -0.639 -0.163 1.515"}, "WCl5 (the monomer)": {"search": "The learned potential OrbMol-v2 relaxed 40 shaken starts, with its groups turned and its ligands swung about the metal. DFT relaxed the shape that it has in the crystal's start, and the potential's lowest. They ended within 0.3 kJ/mol.", "net_unpaired_electrons": 1, "ligand_atoms_at_bonding_distance": "W has 5 Cl", "dipole_D_in_r²SCAN": 0.6, "symmetry_within_0.3_Å": {"symmetry_number": 6}, "lowest_modes_cm-1": "39 62 105 127 161 162 179 327 352 381 397 406", "structure_Å": "W 0.019 0.008 -0.010; Cl -0.876 0.976 1.809; Cl -1.317 1.342 -1.352; Cl -1.059 -1.807 -0.776; Cl 1.863 0.801 -0.994; Cl 1.291 -1.353 1.365"}}}, "doubts": ["Some of these results are doubtful; see the notes after them."], "notes_on_the_results": {"doubts": ["One k-point may be too few for the crystal's vibrations (its gap is 0.0 eV, and their cell has forces of up to 0.04 eV/Å), so the entropy and its lowest modes are less sure.", "The crystal has partly filled levels in rev-vdW-DF2, so its electronic state is unsure."]}, "run_times": ["r²SCAN single point on a molecule, to choose its spin, in VASP, 11 runs (6 to 12 atoms): 84 to 394 s each on 16 vCPUs (AMD EPYC, Intel Xeon).", "rev-vdW-DF2 relaxation of a molecule in VASP, 6 runs (6 to 12 atoms): 577 to 2,314 s each on 16 vCPUs (AMD EPYC).", "rev-vdW-DF2 relaxation of a crystal and its cell in VASP (12 atoms): 798 s on 16 vCPUs (AMD EPYC).", "rev-vdW-DF2 force constants of a crystal by finite differences in VASP, 4 runs (132 atoms): 14,247 to 23,493 s each on 16 vCPUs (AMD EPYC, Intel Xeon).", "phonons and free energies from the force constants, in Phonopy (12 atoms): 2 s on 4 vCPUs (AMD EPYC).", "single points on a crystal, up to r²SCAN+rVV10, in VASP (12 atoms): 250 s on 16 vCPUs (AMD EPYC).", "single points on a crystal, up to PBE0, in VASP (12 atoms): 4,550 s on 16 vCPUs (AMD EPYC).", "rev-vdW-DF2 single point on a molecule in its crystal's shape, in VASP (12 atoms): 139 s on 16 vCPUs (AMD EPYC).", "a search of a molecule's shapes, with the learned potential OrbMol-v2, 2 runs (6 to 12 atoms): 15 to 19 s each on 8 vCPUs (AMD EPYC).", "rev-vdW-DF2 force constants of a molecule by finite differences in VASP, 2 runs (6 to 12 atoms): 1,138 to 1,223 s each on 16 vCPUs (AMD EPYC, Intel Xeon).", "single points on a molecule, up to r²SCAN+rVV10, in VASP, 2 runs (6 to 12 atoms): 250 to 481 s each on 16 vCPUs (AMD EPYC).", "single points on a molecule, up to PBE0, in VASP, 2 runs (6 to 12 atoms): 164 to 191 s each on 16 vCPUs (Intel Xeon)."]}